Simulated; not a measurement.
{"formula": "Na3Li2AlF9", "space_group": "P-3m1", "property": "band gap", "method": {"name": "HSE06, without phonons or spin–orbit coupling", "program": "dft", "known_error": "In our tests HSE06 and r²SCAN disagreed on which magnets are half-metals, as on Co₂MnSi and Co₂FeSi, and we have no test of one spin's gap against measurement."}, "notes": ["HSE06 exaggerates a metal's splitting of the spins, and can make a half-metal of one that really has no such gap, or no moments.", "The calculation keeps the crystal's symmetry, so it could miss a gap that needs orbitals or charges to order, or atoms to pair.", "The remaining notes are on the crystal's structure and ground state.", "r²SCAN can give a metal moments that are too large, or that the real one lacks, and can choose the wrong order."], "caution": "The crystal's structure or ground state is in some doubt; see the notes after the results.", "structure": {"cell": {"a": 5.223, "c": 6.728}, "sites": [["Na", "1a", 0, 0, 0], ["Na", "2d", "1/3", "2/3", 0.3171], ["Li", "2d", "1/3", "2/3", 0.8113], ["Al", "1b", 0, 0, 0.5], ["F", "3e", 0.5, 0, 0], ["F", "6i", 0.1603, 0.8397, 0.6554]], "relaxed_in": "r²SCAN", "starting_structure": "a calculated one from the Alexandria database"}, "values": {"band_gap_eV": 0.0, "gap_of_one_spin_eV": 9.27, "sizes_of_the_largest_moments_within_atomic_spheres_μB": {"F": 0.34}}, "ground_state": {"method": "r²SCAN", "program": "dft", "energy_above_hull_meV_per_atom": 71, "band_gap_eV": 0.0, "magnetic_order": "ferromagnetic", "kind_of_order_is_decided_in_this_method": false}, "notes_on_the_results": {"notes": ["It is a half-metal in HSE06: the majority spin has a gap of 9.27 eV, with the Fermi level about 1.5 eV above the gap's lower edge.", "In r²SCAN it is a half-metal too.", "The remaining notes are on the crystal's structure and ground state.", "The magnetic order is undecided, since the lowest states are too close to rank with confidence.", "The ground state's Fermi level lies about 0.3 eV below a gap of about 7.4 eV, with 1 hole between them for every 15 atoms. The crystal's carriers and moments are those of holes in its anions' p bands. A functional without exact exchange spreads such holes too far, and so can a hybrid on the same symmetric structure. A real crystal would probably trap them, on single anions or in bonds between two, and not be a magnetic metal."]}, "run_times": {"this_property": ["HSE06 single point with band energies (15 atoms, 100 k-points, bands at 5 k-points, spin-polarised): 22 s on 16 vCPUs (AMD EPYC)."]}}